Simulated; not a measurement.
{"formula": "Y2Ni2Pt5Ga", "space_group": "P4/mbm", "property": "orbital make-up of the electronic states", "method": {"name": "r²SCAN, with Löwdin's projections of the states", "program": "our DFT code", "known_error": "In our tests on 61 crystals, our DFT code and VASP agreed within 0.05 eV on a centre and 1 point on a share nine times in ten, but another choice of orbitals often changes a share by 10 to 60% of itself, and typically moves a centre by 0.1 eV, or by 0.3 for an early metal's d and 0.7 for a metal's p."}, "notes": ["Our DFT code projects the states on free atoms' orbitals, made orthogonal by Löwdin's method, and our own script averages over energy, so counts and shares are approximate.", "A shell's centre is the mean energy of the middle 80% of its filled states, over all its element's atoms, and its marks are the means around their 10% and 90% points. Its count includes its share of the bonds, so a formally empty shell has one too.", "Energies are from the Fermi level, and states are counted down to −12 eV, or −17 for Y 4d, Ga 4s and Ga 4p. A shell may have gaps between its marks, so its centre is a mean and needn't be a level. Weight in a distant band can pull a mark far out, and the centre too.", "Densities of states are of both spins, and are converged to about 5%, except beside narrow peaks and in dips. Those at the Fermi level are averaged over about 0.1 eV, so beside a steep edge they take in its tail.", "The rest of the states lies in shells that aren't named, such as most elements' outer s, or in no orbital, as between the atoms. Most metals' empty p shells aren't projected on, so their neighbours' counts and shares take in part of that weight.", "The d shell of Y is wide enough to take in part of the neighbours' states, so its weight in the filled states and at the Fermi level can be too high.", "These states are calculated without spin–orbit coupling, which would split Pt 5d."], "caution": "The crystal's structure or ground state is in some doubt; see the notes after the results.", "values": {"filled_shells": {"Y 4d": {"electrons_per_atom": 2.1, "centre_eV": -3.34, "lower_mark_eV": -6.0, "upper_mark_eV": -0.8}, "Ni 3d": {"electrons_per_atom": 8.9, "centre_eV": -1.71, "lower_mark_eV": -4.0, "upper_mark_eV": -0.6}, "Pt 5d": {"electrons_per_atom": 9.0, "centre_eV": -3.5, "lower_mark_eV": -5.4, "upper_mark_eV": -1.2}, "Ga 4s": {"electrons_per_atom": 1.2, "centre_eV": -6.73, "lower_mark_eV": -8.9, "upper_mark_eV": -1.8}, "Ga 4p": {"electrons_per_atom": 2.3, "centre_eV": -3.53, "lower_mark_eV": -6.6, "upper_mark_eV": -0.5}}, "states_at_the_fermi_level_per_eV_per_atom": 0.6, "mean_states_per_eV_per_atom_in_ranges_from_the_fermi_level": {"−1.5 to 0 eV": 1.19, "−0.3 to 0 eV": 0.72, "0 to 0.3 eV": 0.44, "0 to 1.5 eV": 0.39}, "shares_at_the_fermi_level_percent": {"Pt 5d": 35, "Ni 3d": 29, "Y 4d": 11, "Ga 4p": 9, "Ga 4s": 1, "the rest": 15}, "states_at_the_fermi_level_per_eV_per_atom_of_its_element": {"Y 4d": 0.32, "Ni 3d": 0.88, "Pt 5d": 0.42, "Ga 4s": 0.051, "Ga 4p": 0.57}}, "structure": {"cell": {"a": 9.182, "c": 3.869}, "sites": [["Y", "4g", 0.1741, 0.6741, 0], ["Ni", "4g", 0.3759, 0.8759, 0], ["Pt", "2c", 0, 0.5, 0.5], ["Pt", "8j", 0.0686, 0.2054, 0.5], ["Ga", "2a", 0, 0, 0]], "relaxed_in": "r²SCAN", "starting_structure": "a calculated one from the Alexandria database"}, "ground_state": {"method": "r²SCAN", "program": "our DFT code", "energy_above_hull_meV_per_atom": 30, "magnetic_order": "ferromagnetic"}, "notes_on_the_results": {"notes": ["Within 1.5 eV of the Fermi level the density of states, per eV and atom and averaged over about 0.1 eV, is highest (1.86) at −1.05 eV. It stays above half of that from −1.98 to −0.63 eV, which reaches beyond those 1.5 eV. Within 1.5 eV of the Fermi level it is lowest (0.21) at +0.45 eV.", "The remaining notes are on the crystal's structure and ground state.", "DFT often gives a metal weak moments that the real one lacks, so this one's may not be real."]}, "run_times": {"this_property": ["Our DFT code, r²SCAN single point with density of states (20 atoms, 144 k-points, 833-point k-mesh for the density of states, spin-polarised): 3.2 min on 16 vCPUs (Intel Xeon)."]}}